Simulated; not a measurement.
{"material": "amorphous Nb₂O₅", "defect": "interstitial Cu", "method": "These results are calculated by density functional theory, in the hybrid HSE06 unless a key names another functional. The film is modelled by 6 periodic cells, with no surface, which were chosen from 8 for a low energy and a wide gap. First the learned potential PET-MAD-S 1.6 quenched them from the melt at about 60 K/ps, with springs to keep hot anions from pairing. r²SCAN then aged each by keeping whichever of over 100 local disturbances lowered it, and r²SCAN+rVV10 relaxed it to zero stress. Plain r²SCAN then relaxed its atoms once more. Each site is a random hollow of a cell. The film only relaxes about the defect, and isn't melted or annealed with it, so an impurity that was there during growth may be bonded otherwise. The search can move the defect by a bond or more, and to another place at each charge. Our plane-wave PAW DFT code relaxed each charge at fixed volume and spin, first in r²SCAN (500 eV) from distorted starts and from the neighbouring charges' structures, and then in HSE06 (450 eV) from the best of those, at Γ. Spin–orbit coupling and zero-point motion are left out. Charged cells have Kumagai and Oba's correction, and vertical levels that of Gake et al., both in our own code, with the film's dielectric constants from perturbation theory in r²SCAN, at Γ in one to three of its cells.", "known_error": "In our tests, mostly on vacancies, H and main-group guests in oxides and nitrides, a site's thermodynamic level in HSE06 moved by 0.05 eV in VASP at the same structures (root mean square), by 0.2 in a cell four times as large, and by 0.2 with 60% more starts, which moved a mean of six sites by 0.1. Most hardly moved, and a few by 1 eV or more. Those starts moved HSE06's vertical levels by 0.4 eV, and formation energies in both HSE06 and r²SCAN by 0.2, apart from two sites in Si₃N₄. Where we compared them, HSE06's gaps of such cells lay from about 1.5 eV under measured ones (SiO₂ and AlN) to about 1 over (Nb₂O₅), so whether a level near an edge is in a real film's gap isn't settled.", "check_against_measurements": "In HSE06, eleven vertical levels in amorphous oxides were 0.9 eV from measured absorption, photoemission and detrapping energies (root mean square), which misses our bar of 0.6, though an absorption also has the attraction that these leave out. The error in a change was 1.2 eV, against 2.1 for predicting none. HSE06's thermodynamic levels in two silicate glasses failed against redox potentials in melts: under 80% of pairs were in order, and changes were worse than predicting none. A melt compensates each charge and these cells don't, and the errors follow the defect's charge, by about 1 eV for each unit.", "warnings": ["Some of these results are doubtful; see the notes after them."], "definitions": "A level is the Fermi level at which two relaxed charges are equal in energy, whatever barrier lies between them. A vertical level keeps the atoms of its first charge, and has no attraction between electron and hole. Each method's edges are its own highest filled and lowest empty levels of the same cell with nothing added. They can be tail states, and they and the film's own traps can lie on the miscoordinated atoms that a fast quench leaves. U is the level at which a charge gains an electron less that at which it loses one. It is given only at sites where every carrier is on or beside the defect, and the spin on the Cu changes in both steps with no bond between anions made or broken, so its mean needn't be the difference of the mean levels. A carrier counts as spread if under about half of it lies in a sphere of 15 atoms' volume. So small a cell can't hold a shallow, hydrogen-like state. A state with no unpaired electron is spin-restricted. Each method has its own state of each charge, which is the lowest that it found, except that one with a spread carrier has to be 0.7 eV lower to count, and one with a carrier trapped elsewhere 0.5 eV. Charges that weren't tried can be lower, as the film itself can trap further carriers. A bond is any contact within 0.45 Å of the covalent radii's sum that no third atom bridges at over 80°. Formation energies have the Fermi level at the method's own valence edge, and exchange atoms with fcc Cu. They leave out what the glass itself gained, where undoing the defect shows a gain. If the Cu held all the change, its formal valence would be the charge. An atom's spin or share is that in its Voronoi cell.", "charges_tried": ["+3", "+2", "+1", "0", "−1"], "site": "2 of 6", "place_angstrom": [2.16, 7.13, 5.46], "the_host_cells_atoms_by_number_of_bonds_in_r2scan": {"Nb": {"4": 1, "5": 5, "6": 20, "7": 4}, "O": {"2": 50, "3": 23, "4": 2}}, "structure_before_relaxing_made_from_the_r2scan_host": {"lattice_angstrom": [[11.391, -0.51, 0.042], [-0.488, 11.584, 0.526], [0.043, 0.534, 10.915]], "positions_angstrom": {"Nb1": [5.26, 10.96, 2.83], "Nb2": [8.76, 9.0, 11.28], "Nb3": [1.95, 8.01, 8.81], "Nb4": [6.69, 5.4, 1.23], "Nb5": [4.83, 7.76, 6.17], "Nb6": [0.37, 0.76, 4.22], "Nb7": [-0.12, 10.13, 8.88], "Nb8": [10.24, 8.6, 3.94], "Nb9": [6.65, 6.08, 8.39], "Nb10": [3.52, 9.68, 0.13], "Nb11": [10.43, 5.07, 1.25], "Nb12": [1.67, 3.04, 1.54], "Nb13": [6.79, 10.19, 5.58], "Nb14": [8.67, 8.37, 7.57], "Nb15": [6.38, 10.34, 8.86], "Nb16": [2.92, 10.44, 4.98], "Nb17": [6.58, 2.56, 7.84], "Nb18": [9.64, 4.57, 8.52], "Nb19": [7.45, 6.84, 4.54], "Nb20": [3.63, 2.32, 9.85], "Nb21": [2.87, 5.06, 4.37], "Nb22": [8.82, 2.01, 4.93], "Nb23": [0.56, 8.46, 0.79], "Nb24": [5.5, 2.83, 3.35], "Nb25": [8.36, 11.47, 2.32], "Nb26": [11.1, 1.34, 9.71], "Nb27": [10.67, 5.27, 5.07], "Nb28": [3.59, 5.12, 7.64], "Nb29": [3.33, 1.75, 6.16], "Nb30": [3.07, 6.44, 1.17], "O31": [2.12, 3.67, 3.23], "O32": [10.57, 5.36, 3.07], "O33": [6.5, 6.59, 6.31], "O34": [5.41, 2.52, 9.53], "O35": [3.23, 4.17, 9.18], "O36": [8.13, 2.49, 6.68], "O37": [4.93, 9.71, 1.4], "O38": [3.04, 1.72, 8.12], "O39": [1.25, 2.47, 10.36], "O40": [4.11, 1.92, 4.41], "O41": [6.8, 0.62, 8.24], "O42": [-0.38, 12.03, 8.93], "O43": [7.72, 4.2, 8.6], "O44": [3.11, 11.46, 6.59], "O45": [9.39, 8.85, 9.34], "O46": [6.4, 5.88, 10.19], "O47": [10.06, 7.05, 0.84], "O48": [3.05, 3.86, 6.32], "O49": [1.02, 10.76, 4.89], "O50": [2.6, 4.69, 0.88], "O51": [3.16, 7.76, 10.23], "O52": [10.87, 7.31, 5.12], "O53": [7.07, 10.4, 3.59], "O54": [5.46, 1.19, 2.3], "O55": [9.95, 3.49, 4.77], "O56": [3.2, 8.7, 5.53], "O57": [7.1, 2.83, 4.18], "O58": [0.13, 9.07, 2.55], "O59": [0.27, 8.11, 9.55], "O60": [9.91, 10.48, 4.14], "O61": [1.52, 9.55, 7.83], "O62": [5.31, 2.24, 6.65], "O63": [1.63, 9.46, -0.65], "O64": [8.53, 4.79, 1.21], "O65": [10.33, 0.9, 5.34], "O66": [8.23, 8.64, 5.63], "O67": [2.51, 8.48, 1.42], "O68": [8.92, 9.64, 1.8], "O69": [7.43, 10.2, 10.33], "O70": [8.78, 7.67, 3.35], "O71": [0.76, 1.55, 2.6], "O72": [7.28, 0.09, 0.97], "O73": [0.87, 6.56, 0.96], "O74": [1.09, 5.4, 5.1], "O75": [6.99, 8.11, 8.61], "O76": [4.61, 4.4, 3.96], "O77": [5.0, 10.75, 4.81], "O78": [10.25, 2.72, 8.81], "O79": [8.63, 6.44, 7.97], "O80": [8.7, 5.75, 5.27], "O81": [7.81, 10.2, 7.48], "O82": [2.1, 6.42, 7.87], "O83": [5.89, 3.76, 1.67], "O84": [7.66, 0.34, 5.22], "O85": [1.57, 1.62, 5.44], "O86": [11.38, 3.4, 1.16], "O87": [4.6, 9.93, 9.5], "O88": [5.85, 8.23, 4.63], "O89": [6.75, 5.88, 3.15], "O90": [10.29, 5.29, 10.01], "O91": [3.28, 10.69, 3.16], "O92": [3.26, 12.01, 11.03], "O93": [10.66, 4.99, 7.04], "O94": [3.22, 2.21, 0.83], "O95": [5.49, 4.56, 7.73], "O96": [4.72, 6.9, 8.0], "O97": [9.01, 1.27, 3.03], "O98": [2.77, 6.39, 3.11], "O99": [7.49, 7.8, 11.74], "O100": [4.89, 6.36, 1.27], "O101": [3.78, 6.2, 5.74], "O102": [10.0, 0.47, 0.26], "O103": [10.79, 9.83, 10.94], "O104": [10.41, 9.2, 7.25], "O105": [5.49, 9.49, 6.96], "Cu106": [2.16, 7.13, 5.46]}}, "gap_in_hse06_ev": 4.24, "gap_in_r2scan_ev": 3.14, "levels": [{"charges": "+3/+2", "above_valence_edge_in_hse06_ev": 0.79, "below_conduction_edge_in_hse06_ev": 3.45, "above_valence_edge_in_r2scan_ev": 0.56}, {"charges": "+2/+1", "above_valence_edge_in_hse06_ev": 2.88, "below_conduction_edge_in_hse06_ev": 1.36, "above_valence_edge_in_r2scan_ev": 1.92}, {"charges": "+1/0", "above_valence_edge_in_hse06_ev": 3.67, "below_conduction_edge_in_hse06_ev": 0.57, "above_valence_edge_in_r2scan_ev": 2.95, "notes_on_hse06": ["Here a carrier lies mainly on the film's atoms beyond the defect's first neighbours at charge 0, in a trap that the film has anyway or that the defect made."]}, {"charges": "0/−1", "above_valence_edge_in_hse06_ev": 3.51, "below_conduction_edge_in_hse06_ev": 0.74, "above_valence_edge_in_r2scan_ev": 2.79, "notes_on_hse06": ["Here a carrier lies mainly on the film's atoms beyond the defect's first neighbours at charge 0 and −1, in a trap that the film has anyway or that the defect made."]}, {"charges": "+1/−1", "above_valence_edge_in_hse06_ev": 3.59, "below_conduction_edge_in_hse06_ev": 0.65, "above_valence_edge_in_r2scan_ev": 2.87, "notes_on_hse06": ["Here a carrier lies mainly on the film's atoms beyond the defect's first neighbours at charge −1, in a trap that the film has anyway or that the defect made."]}], "vertical_levels": [{"from_charge": "+3", "to_charge": "+2", "above_valence_edge_in_hse06_ev": 1.93, "below_conduction_edge_in_hse06_ev": 2.31}, {"from_charge": "+2", "to_charge": "+3", "above_valence_edge_in_hse06_ev": -0.33, "below_conduction_edge_in_hse06_ev": 4.58, "notes_on_hse06": ["Here it lies within the valence band."]}, {"from_charge": "+2", "to_charge": "+1", "above_valence_edge_in_hse06_ev": 4.17, "below_conduction_edge_in_hse06_ev": 0.07}, {"from_charge": "+1", "to_charge": "+2", "above_valence_edge_in_hse06_ev": 0.99, "below_conduction_edge_in_hse06_ev": 3.25}], "u_by_charge_in_hse06_ev": {"+2": 2.09}, "gained_by_the_glass_itself_in_hse06_ev": 0.04, "gained_by_the_glass_itself_in_r2scan_ev": 0.14, "states_in_hse06": [{"charge": "+3", "unpaired_electrons": 0, "carriers": "on or beside the defect", "lowest_of_the_charges_tried_at_fermi_levels": "below 0.79 eV", "formation_energy_in_r2scan_ev": -4.31, "correction_included_in_hse06_ev": 0.85, "bonds_of_the_added_Cu": "O at 1.78, O at 1.83, O at 1.84, O at 1.86 Å", "other_minima": [{"uncorrected_energy_over_this_in_hse06_ev": 0.43, "unpaired_electrons": 2}], "unpaired_electrons_tried_in_either_method": [0, 2], "starts": {"HSE06": 2, "r²SCAN": 19}, "largest_force_ev_per_angstrom": 0.031, "relaxed_positions_of_atoms_that_moved_over_0.15_angstrom": {"Nb4": [6.6, 5.58, 1.15], "Nb5": [4.97, 7.6, 6.03], "Nb8": [10.79, 8.68, 4.12], "Nb11": [10.36, 5.06, 1.11], "Nb19": [7.7, 6.91, 4.5], "Nb21": [3.11, 4.48, 4.42], "Nb22": [8.74, 1.84, 5.03], "Nb24": [5.67, 3.01, 3.37], "Nb27": [10.68, 4.99, 4.88], "Nb30": [2.96, 6.37, 1.35], "O31": [1.98, 3.68, 3.16], "O32": [10.66, 5.24, 3.03], "O33": [6.57, 6.43, 6.17], "O36": [8.11, 2.33, 6.71], "O40": [3.94, 2.62, 4.46], "O43": [7.77, 4.2, 8.4], "O44": [3.26, 11.59, 6.3], "O51": [3.23, 7.93, 10.24], "O52": [11.67, 7.24, 5.08], "O54": [5.45, 1.27, 2.68], "O55": [10.07, 3.3, 4.78], "O56": [3.09, 8.56, 5.42], "O57": [7.23, 2.94, 4.24], "O58": [0.29, 9.22, 2.51], "O60": [10.05, 10.41, 4.2], "O70": [9.26, 7.78, 3.67], "O72": [7.12, 0.24, 1.03], "O74": [1.27, 5.45, 5.08], "O76": [4.85, 4.76, 3.87], "O77": [4.97, 10.47, 4.7], "O80": [8.98, 5.79, 5.27], "O83": [6.09, 3.82, 1.73], "O88": [5.96, 8.08, 4.52], "O89": [7.11, 6.04, 3.05], "O91": [3.19, 10.87, 3.18], "O96": [4.8, 6.79, 7.87], "O98": [2.83, 6.12, 3.11], "O101": [3.55, 6.21, 5.66], "O105": [5.42, 9.27, 6.79], "Cu106": [1.96, 7.08, 5.29]}}, {"charge": "+2", "unpaired_electrons": 1, "carriers": "on or beside the defect", "lowest_of_the_charges_tried_at_fermi_levels": "above 0.79 eV and below 2.88 eV", "formation_energy_in_r2scan_ev": -3.74, "correction_included_in_hse06_ev": 0.48, "bonds_of_the_added_Cu": "O at 1.91, O at 1.94, O at 1.95, O at 2.03 Å", "atoms_with_most_spin": [{"atom": "Cu106", "spin": 0.73}], "unpaired_electrons_tried_in_either_method": [1], "starts": {"HSE06": 1, "r²SCAN": 15}, "largest_force_ev_per_angstrom": 0.011, "relaxed_positions_of_atoms_that_moved_over_0.15_angstrom": {"Nb4": [6.58, 5.57, 1.19], "Nb5": [4.94, 7.6, 6.06], "Nb8": [10.66, 8.63, 4.09], "Nb19": [7.67, 6.88, 4.52], "Nb21": [3.08, 4.5, 4.46], "Nb22": [8.75, 1.86, 5.01], "Nb24": [5.62, 3.01, 3.36], "Nb25": [8.21, 11.54, 2.24], "Nb27": [10.71, 5.0, 4.9], "Nb30": [2.94, 6.39, 1.38], "O33": [6.56, 6.44, 6.2], "O36": [8.1, 2.34, 6.69], "O40": [3.92, 2.62, 4.49], "O43": [7.77, 4.19, 8.42], "O44": [3.25, 11.6, 6.33], "O51": [3.21, 7.93, 10.26], "O52": [11.46, 7.26, 5.11], "O54": [5.39, 1.27, 2.66], "O55": [10.01, 3.34, 4.77], "O58": [0.26, 9.19, 2.52], "O60": [10.02, 10.4, 4.26], "O70": [9.13, 7.78, 3.56], "O72": [7.08, 0.26, 1.02], "O76": [4.8, 4.74, 3.82], "O77": [4.98, 10.53, 4.73], "O80": [8.96, 5.81, 5.26], "O82": [2.18, 6.52, 7.94], "O83": [6.07, 3.81, 1.71], "O88": [5.95, 8.11, 4.56], "O89": [7.05, 5.99, 3.08], "O98": [2.79, 6.15, 3.14], "O102": [9.85, 0.51, 0.18], "O105": [5.46, 9.31, 6.84], "Cu106": [1.89, 7.12, 5.33]}}, {"charge": "+1", "unpaired_electrons": 0, "carriers": "on or beside the defect", "lowest_of_the_charges_tried_at_fermi_levels": "above 2.88 eV and below 3.59 eV", "formation_energy_in_r2scan_ev": -1.83, "correction_included_in_hse06_ev": 0.2, "bonds_of_the_added_Cu": "O at 1.90, O at 1.92 Å", "other_minima": [{"uncorrected_energy_over_this_in_hse06_ev": 0.07, "unpaired_electrons": 0}], "unpaired_electrons_tried_in_either_method": [0, 2], "starts": {"HSE06": 2, "r²SCAN": 18}, "largest_force_ev_per_angstrom": 0.011, "relaxed_positions_of_atoms_that_moved_over_0.15_angstrom": {"Nb3": [2.23, 7.9, 8.8], "Nb5": [4.72, 7.75, 6.31], "Nb7": [-0.27, 10.11, 8.98], "Nb16": [2.95, 10.46, 4.81], "Nb27": [10.55, 5.15, 4.93], "Nb28": [3.66, 4.99, 7.7], "O34": [5.4, 2.31, 9.56], "O35": [3.34, 3.99, 9.19], "O45": [9.44, 8.66, 9.41], "O51": [3.36, 7.94, 10.38], "O56": [3.23, 8.64, 5.01], "O59": [0.51, 8.45, 8.31], "O61": [3.21, 8.56, 7.49], "O62": [5.31, 2.12, 6.74], "O63": [1.51, 9.15, -0.84], "O73": [0.92, 6.65, 0.66], "O74": [1.06, 5.58, 5.06], "O82": [2.18, 6.12, 8.31], "O90": [10.36, 5.41, 9.95], "O91": [3.28, 10.89, 3.06], "O92": [3.0, 11.84, 10.95], "O95": [5.57, 4.41, 7.78], "O96": [4.81, 6.69, 8.1], "O101": [3.66, 6.24, 5.87], "O104": [10.26, 9.5, 7.33], "Cu106": [1.43, 8.03, 5.13]}}, {"charge": "0", "unpaired_electrons": 1, "carriers": "some trapped elsewhere in the film", "formation_energy_in_r2scan_ev": 1.12, "bonds_of_the_added_Cu": "O at 1.91, O at 1.92 Å", "atoms_with_most_spin": [{"atom": "Nb14", "spin": 0.72, "from_the_added_atom_angstrom": 4.9, "bonds": "O at 1.95, O at 1.99, O at 2.06, O at 2.08, O at 2.10, O at 2.13 Å"}], "other_minima": [{"uncorrected_energy_over_this_in_hse06_ev": 0.25, "unpaired_electrons": 1}], "unpaired_electrons_tried_in_either_method": [1], "starts": {"HSE06": 3, "r²SCAN": 24}, "largest_force_ev_per_angstrom": 0.023, "relaxed_positions_of_atoms_that_moved_over_0.15_angstrom": {"Nb3": [2.22, 7.88, 8.79], "Nb5": [4.73, 7.74, 6.32], "Nb7": [-0.29, 10.08, 8.97], "Nb8": [10.07, 8.66, 3.95], "Nb16": [2.95, 10.45, 4.79], "Nb20": [3.6, 2.16, 9.86], "Nb22": [8.74, 1.87, 4.95], "Nb27": [10.52, 5.13, 5.01], "Nb28": [3.67, 4.98, 7.69], "O34": [5.37, 2.28, 9.57], "O35": [3.34, 3.98, 9.18], "O42": [-0.35, 12.04, 9.07], "O44": [3.0, 11.4, 6.49], "O45": [9.5, 8.58, 9.44], "O51": [3.36, 7.91, 10.37], "O56": [3.22, 8.64, 5.01], "O59": [0.52, 8.44, 8.24], "O61": [3.21, 8.55, 7.48], "O62": [5.3, 2.07, 6.77], "O63": [1.51, 9.1, -0.85], "O69": [7.59, 10.14, 10.28], "O73": [0.92, 6.63, 0.69], "O74": [1.05, 5.58, 5.08], "O82": [2.18, 6.11, 8.29], "O91": [3.26, 10.91, 3.04], "O92": [2.97, 11.81, 10.91], "O95": [5.57, 4.4, 7.75], "O96": [4.8, 6.68, 8.09], "O101": [3.66, 6.23, 5.86], "O104": [10.24, 9.57, 7.35], "Cu106": [1.42, 8.03, 5.14]}}, {"charge": "−1", "unpaired_electrons": 0, "carriers": "some trapped elsewhere in the film", "lowest_of_the_charges_tried_at_fermi_levels": "above 3.59 eV", "formation_energy_in_r2scan_ev": 3.91, "correction_included_in_hse06_ev": -0.1, "bonds_of_the_added_Cu": "O at 1.87, O at 1.98, O at 2.01 Å", "trapped_pairs": [{"what": "a pair of electrons", "mainly_on": [{"atom": "Nb14", "share": 0.23, "from_the_added_atom_angstrom": 5.2, "bonds": "O at 2.01, O at 2.01, O at 2.03, O at 2.08, O at 2.12, O at 2.12, O at 2.21 Å"}, {"atom": "Nb5", "share": 0.17, "from_the_added_atom_angstrom": 4.2, "bonds": "O at 1.97, O at 2.00, O at 2.06, O at 2.07, O at 2.09, O at 2.13, O at 2.22 Å"}, {"atom": "Nb13", "share": 0.17, "from_the_added_atom_angstrom": 5.9, "bonds": "O at 1.93, O at 2.01, O at 2.06, O at 2.08, O at 2.09, O at 2.10, O at 2.15 Å"}]}], "other_minima": [{"uncorrected_energy_over_this_in_hse06_ev": 0.39, "unpaired_electrons": 2}], "unpaired_electrons_tried_in_either_method": [0, 2], "starts": {"HSE06": 2, "r²SCAN": 30}, "largest_force_ev_per_angstrom": 0.028, "relaxed_positions_of_atoms_that_moved_over_0.15_angstrom": {"Nb3": [2.31, 7.98, 8.89], "Nb4": [6.57, 5.42, 1.33], "Nb5": [5.22, 7.93, 6.85], "Nb7": [-0.59, 10.0, 8.66], "Nb8": [10.06, 8.7, 3.78], "Nb9": [6.72, 5.74, 8.52], "Nb12": [1.72, 3.22, 1.74], "Nb13": [6.74, 10.02, 5.59], "Nb14": [8.22, 8.22, 7.37], "Nb16": [2.94, 10.54, 4.74], "Nb20": [3.53, 2.18, 9.9], "Nb21": [3.05, 5.29, 4.64], "Nb22": [8.7, 1.81, 4.96], "Nb26": [11.04, 1.23, 9.59], "Nb27": [10.59, 5.1, 4.92], "Nb28": [3.63, 5.03, 7.76], "O31": [2.18, 3.85, 3.35], "O33": [6.85, 6.69, 6.57], "O34": [5.31, 2.3, 9.53], "O35": [3.34, 4.04, 9.24], "O39": [1.27, 2.19, 10.03], "O41": [7.05, 0.66, 8.35], "O42": [-0.62, 11.94, 8.78], "O43": [7.8, 4.02, 8.7], "O44": [2.93, 11.43, 6.52], "O45": [9.16, 8.62, 9.23], "O46": [6.51, 5.69, 10.31], "O49": [0.99, 10.92, 4.78], "O50": [2.69, 4.81, 0.96], "O51": [3.49, 7.98, 10.41], "O52": [10.86, 7.55, 4.92], "O54": [5.61, 1.27, 2.33], "O56": [2.86, 8.8, 4.93], "O58": [0.05, 9.18, 2.44], "O59": [0.58, 8.55, 8.33], "O60": [9.89, 10.6, 3.94], "O61": [3.38, 8.55, 7.6], "O62": [5.29, 2.0, 6.73], "O63": [1.67, 9.19, -0.75], "O66": [8.29, 8.68, 5.39], "O67": [2.45, 8.57, 1.53], "O70": [8.66, 7.58, 3.24], "O73": [1.03, 6.7, 0.57], "O74": [1.12, 5.66, 5.11], "O75": [6.56, 8.16, 8.5], "O79": [8.57, 6.33, 8.26], "O82": [2.2, 6.2, 8.34], "O87": [4.65, 10.2, 9.56], "O88": [5.82, 8.19, 4.96], "O91": [3.33, 10.94, 2.97], "O92": [3.03, 11.89, 11.07], "O94": [3.06, 2.25, 0.8], "O95": [5.6, 4.32, 7.7], "O96": [4.87, 6.51, 8.29], "O98": [2.91, 6.46, 3.17], "O101": [3.93, 6.35, 5.99], "O103": [10.7, 9.68, 10.75], "O104": [10.03, 9.2, 7.09], "O105": [5.34, 9.89, 7.02], "Cu106": [1.39, 7.65, 5.11]}}], "notes_on_the_results": {"warnings": ["A later check found that this learned potential's quench tends to leave Nb₂O₅ too open. We haven't tested how that affects the defects."]}}